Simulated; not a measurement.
{"formula": "Y5Mg4Zr", "space_group": "P4/mmm", "property": "electric field gradients and quadrupole couplings", "method": {"name": "r²SCAN", "program": "dft", "known_error": "In our tests on 74 crystals, none a known magnet or with a U, 83 quadrupole couplings lay typically 10% from the measured ones, but small ones can be far off, and in four salts with nearly degenerate d orbitals Fe's Mössbauer splittings were mostly 1.6 to 3 times too large."}, "notes": ["The gradients are for atoms at rest. Vzz is the tensor's principal value of largest size. A coupling is the size of eQVzz/h, for the isotope's tabulated quadrupole moment Q (Stone, IAEA, INDC(NDS)-0833, 2021). A site's number counts its element's sites in the structure's order.", "The remaining notes are on the crystal's structure and ground state.", "r²SCAN can give a metal moments that are too large, or that the real one lacks, and can choose the wrong order."], "caution": "Some of these results are doubtful; see the notes after them.", "values": {"sites": {"Y1": {"Vzz_1e21_V_per_m2": null}, "Y2": {"Vzz_1e21_V_per_m2": null}, "Y3": {"Vzz_1e21_V_per_m2": -2.34, "asymmetry": 0.04}, "Mg1": {"Vzz_1e21_V_per_m2": -0.02}, "Mg2": {"Vzz_1e21_V_per_m2": -0.29, "asymmetry": 0.0, "Vzz_axis": "along c", "isotope": "25Mg", "quadrupole_coupling_size_MHz": 1.38, "highest_NQR_line_MHz": 0.414}, "Zr": {"Vzz_1e21_V_per_m2": 1.9, "asymmetry": 0.0, "isotope": "91Zr", "quadrupole_coupling_size_MHz": 8.1, "highest_NQR_line_MHz": 2.43}}}, "structure": {"cell": {"a": 3.672, "c": 20.656}, "sites": [["Y", "1a", 0, 0, 0], ["Y", "2g", 0, 0, 0.1941], ["Y", "2g", 0, 0, 0.3964], ["Mg", "2h", 0.5, 0.5, 0.0973], ["Mg", "2h", 0.5, 0.5, 0.2934], ["Zr", "1d", 0.5, 0.5, 0.5]], "relaxed_in": "r²SCAN", "starting_structure": "a calculated one from the Alexandria database"}, "ground_state": {"method": "r²SCAN", "program": "dft", "energy_above_hull_meV_per_atom": 40, "magnetic_order": "ferrimagnetic"}, "notes_on_the_results": {"notes": ["In 10²¹ V/m², Vzz comes out as −1.3 (asymmetry 0.00) at Y1 and −0.47 (asymmetry 0.10) at Y2. That isn't given as a value, since it changes much with the k-points.", "At Mg1, a coarser mesh of k-points changes the gradient by 178%.", "At Mg2, a coarser mesh of k-points changes the gradient by 7%.", "At Y3 and Zr, a coarser mesh of k-points may change the gradient by up to a quarter, or by 0.04 × 10²¹ V/m² where it is small.", "At Mg1 the asymmetry comes out as 0.00, and 25Mg's coupling and highest NQR line as 0.094 and 0.028 MHz. Only Vzz is given as a value, and it shows only that the gradient is near zero, since in a metal so small a one may be mostly the k-mesh's noise.", "The gradients are those of the magnetic state, whose order, uneven filling of the orbitals or slight distortion can give a site a gradient or an asymmetry that the structure's symmetry forbids. Where it makes a site's atoms differ, the largest is given. Vzz runs from −0.020 to 0.000 at Mg1 and from +1.78 to +1.90 at Zr. An NQR line leaves out the hyperfine field of that order, which would split it."]}, "run_times": {"this_property": ["r²SCAN single point with electric field gradients, 2 runs (20 atoms, spin-polarised): 1.8 min (200 k-points) and 3.7 min (324 k-points) on 16 vCPUs (AMD EPYC)."]}}